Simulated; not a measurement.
{"material": "amorphous Nb₂O₅", "defect": "Bi in place of Nb", "method": "These results are calculated by density functional theory, in the hybrid HSE06 unless a key names another functional. The film is modelled by 6 periodic cells, with no surface, which were chosen from 8 for a low energy and a wide gap. First the learned potential PET-MAD-S 1.6 quenched them from the melt at about 60 K/ps, with springs to keep hot anions from pairing. r²SCAN then aged each by keeping whichever of over 100 local disturbances lowered it, and r²SCAN+rVV10 relaxed it to zero stress. Plain r²SCAN then relaxed its atoms once more. Each site is a random Nb atom of a cell. The film only relaxes about the defect, and isn't melted or annealed with it, so an impurity that was there during growth may be bonded otherwise. Our plane-wave PAW DFT code relaxed each charge at fixed volume and spin, first in r²SCAN (500 eV) from distorted starts and from the neighbouring charges' structures, and then in HSE06 (450 eV) from the best of those, at Γ. Spin–orbit coupling and zero-point motion are left out. Charged cells have Kumagai and Oba's correction, and vertical levels that of Gake et al., both in our own code, with the film's dielectric constants from perturbation theory in r²SCAN, at Γ in one to three of its cells.", "known_error": "In our tests, mostly on vacancies, H and main-group guests in oxides and nitrides, a site's thermodynamic level in HSE06 moved by 0.05 eV in VASP at the same structures (root mean square), by 0.2 in a cell four times as large, and by 0.2 with 60% more starts, which moved a mean of six sites by 0.1. Most hardly moved, and a few by 1 eV or more. Those starts moved HSE06's vertical levels by 0.4 eV, and formation energies in both HSE06 and r²SCAN by 0.2, apart from two sites in Si₃N₄. Where we compared them, HSE06's gaps of such cells lay from about 1.5 eV under measured ones (SiO₂ and AlN) to about 1 over (Nb₂O₅), so whether a level near an edge is in a real film's gap isn't settled.", "check_against_measurements": "In HSE06, eleven vertical levels in amorphous oxides were 0.9 eV from measured absorption, photoemission and detrapping energies (root mean square), which misses our bar of 0.6, though an absorption also has the attraction that these leave out. The error in a change was 1.2 eV, against 2.1 for predicting none. HSE06's thermodynamic levels in two silicate glasses failed against redox potentials in melts: under 80% of pairs were in order, and changes were worse than predicting none. A melt compensates each charge and these cells don't, and the errors follow the defect's charge, by about 1 eV for each unit.", "warnings": ["Some of these results are doubtful; see the notes after them."], "definitions": "A level is the Fermi level at which two relaxed charges are equal in energy, whatever barrier lies between them. A vertical level keeps the atoms of its first charge, and has no attraction between electron and hole. Each method's edges are its own highest filled and lowest empty levels of the same cell with nothing added. They can be tail states, and they and the film's own traps can lie on the miscoordinated atoms that a fast quench leaves. U is the level at which a charge gains an electron less that at which it loses one. It is given only at sites where every carrier is on or beside the defect, and the spin on the Bi changes in both steps with no bond between anions made or broken, so its mean needn't be the difference of the mean levels. A carrier counts as spread if under about half of it lies in a sphere of 15 atoms' volume. So small a cell can't hold a shallow, hydrogen-like state. A state with no unpaired electron is spin-restricted. Each method has its own state of each charge, which is the lowest that it found, except that one with a spread carrier has to be 0.7 eV lower to count, and one with a carrier trapped elsewhere 0.5 eV. Charges that weren't tried can be lower, as the film itself can trap further carriers. A bond is any contact within 0.45 Å of the covalent radii's sum that no third atom bridges at over 80°. Formation energies have the Fermi level at the method's own valence edge, and exchange atoms with rhombohedral Bi and bcc Nb. They leave out what the glass itself gained, where undoing the defect shows a gain. If the Bi held all the change, its formal valence would be the charge plus 5.", "charges_tried": ["+1", "0", "−1", "−2", "−3"], "sites": 6, "levels": [{"charges": "+1/0", "above_valence_edge_in_hse06_ev": {"mean": 1.79, "standard_deviation": 0.54, "sites": 6}, "below_conduction_edge_in_hse06_ev": {"mean": 2.53, "standard_deviation": 0.53, "sites": 6}, "above_valence_edge_by_site_in_hse06_ev": [2.08, 0.88, 1.72, 1.67, 2.5, 1.86], "above_valence_edge_where_all_carriers_are_on_or_beside_the_defect_in_hse06_ev": {"mean": 1.77, "standard_deviation": 0.6, "sites": 5}, "above_valence_edge_in_r2scan_ev": {"mean": 0.91, "standard_deviation": 0.42, "sites": 6}, "notes_on_hse06": ["At 5 of the 6 sites the spin changes on the atoms beside the Bi, and hardly on the Bi itself.", "At 1 of the 6 sites a carrier lies mainly on the film's atoms beyond the defect's first neighbours at charge +1 and 0, in a trap that the film has anyway or that the defect made."]}, {"charges": "0/−1", "above_valence_edge_in_hse06_ev": {"mean": 2.65, "standard_deviation": 0.52, "sites": 6}, "below_conduction_edge_in_hse06_ev": {"mean": 1.66, "standard_deviation": 0.47, "sites": 6}, "above_valence_edge_by_site_in_hse06_ev": [2.11, 2.6, 3.2, 2.02, 2.74, 3.23], "above_valence_edge_where_all_carriers_are_on_or_beside_the_defect_in_hse06_ev": {"mean": 2.53, "standard_deviation": 0.48, "sites": 5}, "above_valence_edge_in_r2scan_ev": {"mean": 1.81, "standard_deviation": 0.49, "sites": 6}, "notes_on_hse06": ["At 3 of the 6 sites neither charge is the lowest anywhere in the gap.", "At 3 of the 6 sites the spin changes on the atoms beside the Bi, and hardly on the Bi itself.", "At 1 of the 6 sites a carrier lies mainly on the film's atoms beyond the defect's first neighbours at charge 0, in a trap that the film has anyway or that the defect made."]}, {"charges": "−1/−2", "above_valence_edge_in_hse06_ev": {"mean": 1.29, "standard_deviation": 0.22, "sites": 6}, "below_conduction_edge_in_hse06_ev": {"mean": 3.02, "standard_deviation": 0.21, "sites": 6}, "above_valence_edge_by_site_in_hse06_ev": [1.15, 1.53, 1.57, 1.24, 1.25, 1.01], "above_valence_edge_in_r2scan_ev": {"mean": 0.6, "standard_deviation": 0.19, "sites": 6}, "notes_on_hse06": ["At 3 of the 6 sites the spin changes on the atoms beside the Bi, and hardly on the Bi itself."]}, {"charges": "−2/−3", "above_valence_edge_in_hse06_ev": {"mean": 3.92, "standard_deviation": 0.09, "sites": 6}, "below_conduction_edge_in_hse06_ev": {"mean": 0.39, "standard_deviation": 0.1, "sites": 6}, "above_valence_edge_by_site_in_hse06_ev": [3.84, 3.83, 3.9, 3.97, 4.08, 3.9], "above_valence_edge_where_all_carriers_are_on_or_beside_the_defect_in_hse06_ev": {"mean": 4.02, "standard_deviation": 0.08, "sites": 2}, "above_valence_edge_in_r2scan_ev": {"mean": 3.23, "standard_deviation": 0.1, "sites": 6}, "notes_on_hse06": ["At 4 of the 6 sites a carrier lies mainly on the film's atoms beyond the defect's first neighbours at charge −3, in a trap that the film has anyway or that the defect made."]}, {"charges": "0/−2", "above_valence_edge_in_hse06_ev": {"mean": 1.97, "standard_deviation": 0.29, "sites": 6}, "below_conduction_edge_in_hse06_ev": {"mean": 2.34, "standard_deviation": 0.24, "sites": 6}, "above_valence_edge_by_site_in_hse06_ev": [1.63, 2.07, 2.38, 1.63, 2.0, 2.12], "above_valence_edge_where_all_carriers_are_on_or_beside_the_defect_in_hse06_ev": {"mean": 1.94, "standard_deviation": 0.32, "sites": 5}, "above_valence_edge_in_r2scan_ev": {"mean": 1.2, "standard_deviation": 0.25, "sites": 6}, "notes_on_hse06": ["At 1 of the 6 sites a carrier lies mainly on the film's atoms beyond the defect's first neighbours at charge 0, in a trap that the film has anyway or that the defect made."]}, {"charges": "+1/−2", "above_valence_edge_in_hse06_ev": {"mean": 1.91, "standard_deviation": 0.24, "sites": 6}, "below_conduction_edge_in_hse06_ev": {"mean": 2.4, "standard_deviation": 0.19, "sites": 6}, "above_valence_edge_by_site_in_hse06_ev": [1.78, 1.67, 2.16, 1.64, 2.17, 2.03], "above_valence_edge_where_all_carriers_are_on_or_beside_the_defect_in_hse06_ev": {"mean": 1.89, "standard_deviation": 0.26, "sites": 5}, "above_valence_edge_in_r2scan_ev": {"mean": 1.11, "standard_deviation": 0.19, "sites": 6}, "notes_on_hse06": ["At 1 of the 6 sites a carrier lies mainly on the film's atoms beyond the defect's first neighbours at charge +1, in a trap that the film has anyway or that the defect made."]}], "vertical_levels": [{"from_charge": "+1", "to_charge": "0", "above_valence_edge_in_hse06_ev": {"mean": 3.45, "standard_deviation": 0.73, "sites": 4}, "below_conduction_edge_in_hse06_ev": {"mean": 0.87, "standard_deviation": 0.7, "sites": 4}, "above_valence_edge_by_site_in_hse06_ev": [3.71, 2.45, 3.46, null, 4.17, null], "notes_on_hse06": ["At 2 of the 6 sites there is no value, as a carrier lay away from the defect, the orbital nearest the gap wasn't the defect's, the changed state wasn't found on it, or a calculation failed. The mean leaves such sites out."]}, {"from_charge": "0", "to_charge": "+1", "above_valence_edge_in_hse06_ev": {"mean": -0.09, "sites": 1}, "below_conduction_edge_in_hse06_ev": {"mean": 4.43, "sites": 1}, "above_valence_edge_by_site_in_hse06_ev": [null, null, null, null, -0.09, null], "notes_on_hse06": ["At 5 of the 6 sites there is no value, as a carrier lay away from the defect, the orbital nearest the gap wasn't the defect's, the changed state wasn't found on it, or a calculation failed. The mean leaves such sites out.", "At 1 of the 6 sites it lies within the valence band."]}, {"from_charge": "0", "to_charge": "−1", "above_valence_edge_in_hse06_ev": {"mean": 3.95, "sites": 1}, "below_conduction_edge_in_hse06_ev": {"mean": 0.3, "sites": 1}, "above_valence_edge_by_site_in_hse06_ev": [null, 3.95, null, null, null, null], "notes_on_hse06": ["At 5 of the 6 sites there is no value, as a carrier lay away from the defect, the orbital nearest the gap wasn't the defect's, the changed state wasn't found on it, or a calculation failed. The mean leaves such sites out."]}, {"from_charge": "−1", "to_charge": "0", "above_valence_edge_in_hse06_ev": {"mean": 0.39, "standard_deviation": 0.53, "sites": 4}, "below_conduction_edge_in_hse06_ev": {"mean": 3.9, "standard_deviation": 0.58, "sites": 4}, "above_valence_edge_by_site_in_hse06_ev": [0.67, 0.98, null, null, 0.02, -0.13], "notes_on_hse06": ["At 2 of the 6 sites there is no value, as a carrier lay away from the defect, the orbital nearest the gap wasn't the defect's, the changed state wasn't found on it, or a calculation failed. The mean leaves such sites out.", "At 1 of the 6 sites it lies within the valence band."]}, {"from_charge": "−1", "to_charge": "−2", "above_valence_edge_in_hse06_ev": {"mean": 2.94, "standard_deviation": 0.54, "sites": 6}, "below_conduction_edge_in_hse06_ev": {"mean": 1.37, "standard_deviation": 0.49, "sites": 6}, "above_valence_edge_by_site_in_hse06_ev": [2.38, 2.74, 3.44, 3.16, 3.59, 2.33]}, {"from_charge": "−2", "to_charge": "−1", "above_valence_edge_in_hse06_ev": {"mean": 0.25, "standard_deviation": 0.21, "sites": 5}, "below_conduction_edge_in_hse06_ev": {"mean": 4.06, "standard_deviation": 0.23, "sites": 5}, "above_valence_edge_by_site_in_hse06_ev": [0.19, 0.53, 0.28, -0.05, 0.28, null], "notes_on_hse06": ["At 1 of the 6 sites it lies within the valence band.", "At 1 of the 6 sites there is no value, as a carrier lay away from the defect, the orbital nearest the gap wasn't the defect's, the changed state wasn't found on it, or a calculation failed. The mean leaves such sites out."]}, {"from_charge": "−3", "to_charge": "−2", "above_valence_edge_in_hse06_ev": {"mean": 2.67, "standard_deviation": 0.08, "sites": 2}, "below_conduction_edge_in_hse06_ev": {"mean": 1.65, "standard_deviation": 0.06, "sites": 2}, "above_valence_edge_by_site_in_hse06_ev": [null, null, null, 2.61, 2.73, null], "notes_on_hse06": ["At 4 of the 6 sites there is no value, as a carrier lay away from the defect, the orbital nearest the gap wasn't the defect's, the changed state wasn't found on it, or a calculation failed. The mean leaves such sites out."]}], "u_by_charge_in_hse06_ev": {"−1": {"mean": -1.06, "sites": 1}}, "states_in_hse06": [{"charge": "+1", "sites_by_where_its_carriers_lie": {"on or beside the defect": 5, "some trapped elsewhere in the film": 1}, "sites_where_it_is_the_lowest_of_the_charges_tried_somewhere_in_the_gap": 6, "sites_by_unpaired_electrons": {"1": 6}, "sites_by_element_with_most_spin": {"O": 6}, "sites_with_a_new_bond_between_anions": {"O–O": 5}, "the_guests_spin_and_bonds_are_of": "the 5 of these sites with no carrier elsewhere", "spin_on_the_added_Bi_where_the_state_has_unpaired_electrons": {"mean": 0.0, "standard_deviation": 0.01, "sites": 5}, "bonds_of_the_added_Bi": {"O": {"mean_number": 5.2, "mean_length_angstrom": 2.25}}, "formation_energy_in_r2scan_ev": {"mean": 6.43, "standard_deviation": 0.68, "sites": 6}}, {"charge": "0", "sites_by_where_its_carriers_lie": {"on or beside the defect": 5, "some trapped elsewhere in the film": 1}, "sites_where_it_is_the_lowest_of_the_charges_tried_somewhere_in_the_gap": 3, "sites_by_unpaired_electrons": {"0": 6}, "sites_with_a_new_bond_between_anions": {"O–O": 5}, "the_guests_spin_and_bonds_are_of": "the 5 of these sites with no carrier elsewhere", "bonds_of_the_added_Bi": {"O": {"mean_number": 4.8, "mean_length_angstrom": 2.22}}, "formation_energy_in_r2scan_ev": {"mean": 7.35, "standard_deviation": 0.34, "sites": 6}}, {"charge": "−1", "sites_by_where_its_carriers_lie": {"on or beside the defect": 6}, "sites_where_it_is_the_lowest_of_the_charges_tried_somewhere_in_the_gap": 0, "sites_by_unpaired_electrons": {"1": 6}, "sites_by_element_with_most_spin": {"O": 5, "Bi": 1}, "spin_on_the_added_Bi_where_the_state_has_unpaired_electrons": {"mean": 0.1, "standard_deviation": 0.13, "sites": 6}, "bonds_of_the_added_Bi": {"O": {"mean_number": 4.8, "mean_length_angstrom": 2.21}}, "formation_energy_in_r2scan_ev": {"mean": 9.15, "standard_deviation": 0.32, "sites": 6}}, {"charge": "−2", "sites_by_where_its_carriers_lie": {"on or beside the defect": 6}, "sites_where_it_is_the_lowest_of_the_charges_tried_somewhere_in_the_gap": 6, "sites_by_unpaired_electrons": {"0": 6}, "bonds_of_the_added_Bi": {"O": {"mean_number": 4.0, "mean_length_angstrom": 2.22}}, "formation_energy_in_r2scan_ev": {"mean": 9.75, "standard_deviation": 0.4, "sites": 6}}, {"charge": "−3", "sites_by_where_its_carriers_lie": {"some trapped elsewhere in the film": 4, "on or beside the defect": 2}, "sites_where_it_is_the_lowest_of_the_charges_tried_somewhere_in_the_gap": 6, "sites_by_unpaired_electrons": {"1": 6}, "sites_by_element_with_most_spin": {"Nb": 4, "Bi": 2}, "the_guests_spin_and_bonds_are_of": "the 2 of these sites with no carrier elsewhere", "spin_on_the_added_Bi_where_the_state_has_unpaired_electrons": {"mean": 0.62, "standard_deviation": 0.07, "sites": 2}, "bonds_of_the_added_Bi": {"O": {"mean_number": 2.5, "mean_length_angstrom": 2.22}}, "formation_energy_in_r2scan_ev": {"mean": 12.98, "standard_deviation": 0.38, "sites": 6}}], "film": {"cells": 6, "atoms_in_a_cell": {"Nb": 30, "O": 75}, "atoms_of_all_its_cells_by_number_of_bonds_in_r2scan": {"Nb": {"4": 2, "5": 55, "6": 112, "7": 11}, "O": {"1": 3, "2": 316, "3": 127, "4": 4}}, "density_in_r2scan_rvv10_g_per_cm3": 4.32, "static_dielectric_constant_in_r2scan": 28.46, "electronic_dielectric_constant_in_r2scan": 4.97, "gap_in_hse06_ev": 4.31, "gap_in_r2scan_ev": 3.21, "cells_found_to_trap_one_hole_stably_with_nothing_added_in_hse06": "6 of 6", "level_of_that_hole_above_valence_edge_in_hse06_ev": {"mean": 1.13, "standard_deviation": 0.15, "sites": 6}, "cells_found_to_trap_one_electron_stably_with_nothing_added_in_hse06": "6 of 6", "level_of_that_electron_above_valence_edge_in_hse06_ev": {"mean": 3.94, "standard_deviation": 0.12, "sites": 6}}, "notes_on_the_results": {"warnings": ["A later check found that this learned potential's quench tends to leave Nb₂O₅ too open. We haven't tested how that affects the defects."]}, "run_times": ["a batch of r²SCAN relaxations in our DFT code, 257 runs (105 atoms): 14 to 1,350 s each on 16 vCPUs (AMD EPYC).", "a batch of HSE06 relaxations in our DFT code, 57 runs (105 atoms): 56 to 1,676 s each on 16 vCPUs (AMD EPYC, Intel Xeon).", "a batch of HSE06 single points in our DFT code, 6 runs (105 atoms): 112 to 428 s each on 16 vCPUs (AMD EPYC)."]}